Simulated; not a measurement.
{"formula": "La6BO6N3", "space_group": "Cmcm", "property": "surface energy and band edges", "of": {"face": "(0 1 0)", "termination": "2 O, with LaN at 0.45 Å beneath it as cut"}, "method": {"name": "r²SCAN on a slab, with HSE06 for the band edges that are marked so", "program": "dft", "known_error": "In our tests on ten faces, ionisation energies were on average 0.4 eV off in HSE06 and 0.8 in r²SCAN, and up to 1.1 and 1.7 too low (MgO), and seven faces' affinities 0.3 and 0.4 eV off on average, and up to 0.9 and 1.2; the surface energy is untested."}, "notes": ["The band edges are the crystal's own, and leave out the face's states in the gap.", "The cut breaks 9.9 La–O (2.40 Å) and 5.0 La–N (2.54 Å) bonds per nm², for the two new faces together.", "The slab is bare and stoichiometric. A learned potential (PET-OMat) chose its cut and starting positions, from which r²SCAN relaxed it, with its middle held. A reconstruction may have been missed.", "The remaining notes are on the crystal's structure and ground state.", "The gap in r²SCAN is typically 20 to 30% too narrow, by our tests."], "values": {"surface_energy_J_per_m2": 1.06, "ionisation_energy_eV": 4.31, "electron_affinity_eV": 2.94, "ionisation_energy_hse06_eV": 4.78, "electron_affinity_hse06_eV": 2.76, "gap_at_face_eV": 1.2, "filled_surface_states_above_valence_top_eV": 0.17, "tensile_surface_stress_averaged_over_directions_N_per_m": 3.5, "outer_atoms_move_out_from_slab_middle_A": {"O": -0.12}}, "structure": {"cell": {"a": 3.671, "b": 25.01, "c": 10.969}, "sites": [["La", "4c", 0, 0.0479, 0.25], ["La", "4c", 0, 0.8009, 0.25], ["La", "8f", 0, 0.1872, 0.0689], ["La", "8f", 0, 0.4322, 0.0659], ["B", "4c", 0, 0.6406, 0.25], ["O", "4a", 0, 0, 0], ["O", "4c", 0, 0.4873, 0.25], ["O", "8f", 0, 0.1235, 0.6069], ["O", "8f", 0, 0.2827, 0.0916], ["N", "4c", 0, 0.6993, 0.25], ["N", "8f", 0, 0.389, 0.6341]], "relaxed_in": "r²SCAN", "starting_structure": "a measured one from the Crystallography Open Database", "slab": {"atoms": 64, "thickness_A": 25.0, "surface_cell": {"a": 3.67, "b": 10.97, "gamma": 90.0}}}, "ground_state": {"method": "r²SCAN", "program": "dft", "energy_above_hull_meV_per_atom": 0, "magnetic_order": "none"}, "run_times": {"this_property": ["The learned potential PET-OMat, first guess at the structure, which DFT may not use (32 atoms): 9 s on 4 vCPUs (AMD EPYC).", "The learned potential PET-OMat, screening and relaxations of candidate slabs, 5 runs: from 13 s (at most 128 atoms) to 15 min (at most 128 atoms, 12 faces) on 16 vCPUs (AMD EPYC), summing to 26 min.", "r²SCAN relaxation in a fixed cell, 6 runs (cell with vacuum): from 21 s (32 atoms, 10 k-points, 7 steps) to 4.1 min (288 atoms, 2 k-points, 7 steps) on 16 vCPUs (AMD EPYC), summing to 10 min.", "r²SCAN single point, 9 runs: from 18 s (32 atoms, 28 k-points) to 6.0 min (288 atoms, 6 k-points, cell with vacuum) on 16 vCPUs (AMD EPYC), summing to 13 min.", "r²SCAN single point, 4 runs (32 atoms): from 25 s (8 k-points, cell with vacuum) to 37 s (30 k-points) on 4 vCPUs (AMD EPYC), summing to 2.1 min.", "r²SCAN single point with band energies, 4 runs: from 15 s (32 atoms, 60 k-points, bands at 1 k-point) to 12 min (288 atoms, 6 k-points, bands at 9 k-points, cell with vacuum) on 16 vCPUs (AMD EPYC), summing to 16 min.", "r²SCAN single point with band energies (32 atoms, 20 k-points, bands at 1 k-point): 23 s on 4 vCPUs (AMD EPYC).", "HSE06 single point with band energies (32 atoms, 60 k-points, bands at 2 k-points): 51 s on 32 vCPUs (AMD EPYC).", "HSE06 single point, 3 runs (cell with vacuum): from 48 s (32 atoms, 8 k-points) to 11 min (192 atoms, 2 k-points) on 16 vCPUs (AMD EPYC), summing to 17 min.", "Together these used 23 vCPU-hours.", "These runs were for 3 cuts of its faces together."]}}